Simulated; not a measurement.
{"material": "Ag(111) on WO₃(001) (monoclinic tungsten trioxide structure)", "family": "metal films on oxides and halides", "design": {"metal": "Ag(111)", "substrate": "WO3(001)"}, "interface": "Ag(111) on WO₃(001) (monoclinic tungsten trioxide structure)", "metal_structure": "fcc", "model": "A clean film on a clean face, at 0 K. It is strained to a common cell with at least six of its atoms to a layer, and never to a smaller one or a multiple of that, even where the two lattices match, so it usually meets the face at many different sites. The work of adhesion is the work to part them, or twice the metal's surface energy if that is less. The contact angle follows from it by the Young–Dupré equation.", "method": "r²SCAN+rVV10 with PAW at 450 eV, in the DFT code. The learned potential PET-MAD searched for the face's reconstruction and the film's placing, and DFT relaxed the lowest that it found, with the ceramic's lower half held and the film's outer layers rigid. There is no dipole correction. Each material's crystal and surface energy, and an insulator's band edges, were calculated once beforehand, and aren't among this design's timed runs.", "check_against_measurements": {"summary": "The work of adhesion was compared with published wetting, mostly read at second hand (Harding 1970, Ogino 1973, Li 1992, Gladkikh 2015, and others). Nearly all is of liquid drops, whose works were divided by 0.78, the median ratio of the liquids' measured tensions to the calculated surface energies. On 46 pairs, changes were 0.73 J/m² off, against 0.84 for predicting none, but changes of substrate alone were no better than predicting none, and Fe, Co and Ni on silica came out about 1 J/m² too low. So the least change is supported only for a change of metal. A single contact angle, fitted to all pairs, does better, at 0.60. Pairs that reacted in the laboratory were left out, though some are allowed here, such as Ti on MgO. The angle was not scored, and the height and the barrier are unchecked. Three pairs that were found later, on Y₂O₃ and BaTiO₃, were missed by 0.4 to 0.6 J/m², and leave those figures nearly as they are. Only 16 of the listed crystals were compared, so the rest are unchecked, as are films of Sb, Bi and compounds.", "properties": {"work of adhesion": {"bar": "missed, with an error in a change of 0.73 J/m² where at most 0.45 was allowed, and 73% of signs right where 80% were needed", "least_change_taken_as_resolved": "0.8 J/m²"}}, "failed": {"a work of adhesion's change between two substrates": "an error in a change of 0.68 J/m², against a bar of 0.45 and 0.60 for predicting no change"}}, "warnings": ["A barrier below about 1 eV may be no barrier at all, since r²SCAN's Fermi level stops near its own conduction edge, which lies up to 0.8 eV below HSE06's.", "There is no Hubbard U, and no spin unless the metal is a magnet, so electrons that pass to the oxide's cations are poorly described."], "work_of_adhesion_J_per_m2": 0.66, "work_to_part_J_per_m2": 0.66, "work_to_part_before_sides_relax_J_per_m2": 0.8, "work_to_part_by_PET_MAD_J_per_m2": 0.39, "given_back_as_sides_relax_J_per_m2": {"film": 0.01, "ceramic": 0.13}, "contact_angle_degrees": 118, "metal_surface_energy_J_per_m2": 1.24, "ceramic_surface_energy_mean_of_both_faces_J_per_m2": 0.64, "first_layer_above_highest_ceramic_atom_angstrom": 1.9, "first_layer_to_nearest_ceramic_atom": {"Ag–O": {"least_angstrom": 2.2, "mean_angstrom": 2.85, "film_atoms": 15, "film_atoms_near_the_least": 6, "near_means_within_angstrom": 0.35}, "Ag–W": {"least_angstrom": 3.81, "mean_angstrom": 4.15, "film_atoms": 15, "film_atoms_near_the_least": 8, "near_means_within_angstrom": 0.35}}, "in_the_top_angstrom_of_a_cell_of_the_bare_face": "2 O", "area_angstrom2": 108.2, "film_principal_strains": [0.01, -0.0073], "angle_as_laid_between_film_shortest_in_plane_bond_and_face_shortest_repeat_degrees": 0.0, "k_mesh": [3, 3, 1], "electron_barrier_with_HSE06_edges_eV": 0.34, "ceramic_HSE06_gap_on_its_mesh_eV": 3.1, "barrier_range_over_the_middle_atoms_eV": 0.46, "barrier_definition": "The bulk's HSE06 conduction edge, lined up on the electrostatic potential at the slab's middle atoms, less the slab's r²SCAN+rVV10 Fermi level. The range is the span of those atoms' line-ups. That span is between single sites of a thin, relaxed slab, and isn't the mean's error. In 173 test designs the innermost atoms alone moved the mean by at most about 0.25 eV.", "bulk_HSE06_and_r2SCAN_edges_seconds_on_16_CPUs": 1172, "crystals": ["WO₃ is indexed in P21/c, with a = 7.277 Å, b = 7.432 Å, c = 10.402 Å, β = 132.9°, as DFT relaxed it. It started from the Crystallography Open Database's entry 2106382, which PET-MAD relaxed first."], "structure_relaxed_by_PET_MAD": {"cell_angstrom": [[7.277, 7.432, 0.0], [-7.277, 7.432, 0.0], [0.0, 0.0, 35.937]], "elements": ["O", "O", "O", "O", "O", "O", "O", "O", "O", "O", "W", "W", "W", "W", "O", "O", "O", "O", "W", "W", "W", "W", "O", "O", "O", "O", "O", "O", "O", "O", "O", "O", "O", "O", "O", "O", "O", "O", "O", "O", "O", "O", "W", "W", "W", "W", "O", "O", "O", "O", "W", "W", "W", "W", "O", "O", "O", "O", "O", "O", "O", "O", "O", "O", "O", "O", "O", "O", "O", "O", "O", "O", "O", "O", "W", "W", "W", "W", "O", "O", "O", "O", "W", "W", "W", "W", "O", "O", "O", "O", "O", "O", "O", "O", "O", "O", "O", "O", "O", "O", "O", "O", "O", "O", "O", "O", "W", "W", "W", "W", "O", "O", "O", "O", "W", "W", "W", "W", "O", "O", "O", "O", "O", "O", "O", "O", "O", "O", "Ag", "Ag", "Ag", "Ag", "Ag", "Ag", "Ag", "Ag", "Ag", "Ag", "Ag", "Ag", "Ag", "Ag", "Ag", "Ag", "Ag", "Ag", "Ag", "Ag", "Ag", "Ag", "Ag", "Ag", "Ag", "Ag", "Ag", "Ag", "Ag", "Ag", "Ag", "Ag", "Ag", "Ag", "Ag", "Ag", "Ag", "Ag", "Ag", "Ag", "Ag", "Ag", "Ag", "Ag", "Ag", "Ag", "Ag", "Ag", "Ag", "Ag", "Ag", "Ag", "Ag", "Ag", "Ag", "Ag", "Ag", "Ag", "Ag", "Ag"], "positions_angstrom": [[2.496, 3.862, 5.516], [2.496, 11.294, 5.516], [-1.732, 7.724, 5.5], [5.544, 7.724, 5.5], [-1.263, 13.036, 7.262], [-1.263, 5.604, 7.262], [-6.833, 7.631, 7.166], [0.443, 7.631, 7.166], [0.349, 3.53, 7.195], [0.349, 10.962, 7.195], [-1.361, 11.325, 7.898], [-1.361, 3.893, 7.898], [2.147, 7.356, 7.901], [-5.13, 7.356, 7.901], [-4.841, 9.203, 7.266], [2.436, 9.203, 7.266], [1.993, 5.554, 7.687], [-5.284, 5.554, 7.687], [2.249, 3.606, 7.164], [2.249, 11.038, 7.164], [-1.467, 7.596, 7.158], [5.81, 7.596, 7.158], [4.001, 7.247, 7.718], [-3.275, 7.247, 7.718], [-3.218, 11.347, 7.767], [-3.218, 3.915, 7.767], [-1.582, 9.389, 7.661], [-1.582, 1.956, 7.661], [-1.061, 11.522, 9.584], [-1.061, 4.09, 9.584], [-5.382, 7.621, 9.588], [1.895, 7.621, 9.588], [6.154, 7.292, 9.467], [-1.122, 7.292, 9.467], [1.942, 3.378, 9.484], [1.942, 10.81, 9.484], [2.492, 5.518, 11.187], [-4.784, 5.518, 11.187], [-3.168, 10.898, 11.165], [-3.168, 3.466, 11.165], [-3.206, 7.716, 11.188], [4.07, 7.716, 11.188], [2.287, 7.246, 11.736], [-4.99, 7.246, 11.736], [-1.389, 11.308, 11.767], [-1.389, 3.876, 11.767], [-1.064, 9.367, 11.24], [-1.064, 1.935, 11.24], [-1.672, 13.096, 11.728], [-1.672, 5.664, 11.728], [-1.348, 7.587, 11.164], [5.929, 7.587, 11.164], [2.243, 3.537, 11.184], [2.243, 10.969, 11.184], [0.48, 4.001, 11.773], [0.48, 11.433, 11.773], [0.415, 7.172, 11.783], [-6.862, 7.172, 11.783], [-5.231, 9.245, 11.741], [2.046, 9.245, 11.741], [2.609, 7.055, 13.41], [-4.668, 7.055, 13.41], [-1.644, 10.941, 13.427], [-1.644, 3.508, 13.427], [2.61, 3.924, 13.506], [2.61, 11.356, 13.506], [-1.642, 7.81, 13.523], [5.634, 7.81, 13.523], [-1.129, 13.019, 15.216], [-1.126, 5.586, 15.234], [-6.711, 7.63, 15.149], [0.567, 7.628, 15.142], [0.461, 3.454, 15.143], [0.47, 10.878, 15.147], [-1.316, 11.288, 15.72], [-1.316, 3.856, 15.749], [2.346, 7.267, 15.758], [-4.931, 7.267, 15.768], [-4.681, 9.187, 15.234], [2.601, 9.192, 15.241], [2.071, 5.486, 15.705], [-5.212, 5.487, 15.704], [2.315, 3.548, 15.147], [2.321, 10.986, 15.149], [-1.291, 7.588, 15.176], [5.985, 7.593, 15.176], [4.186, 7.162, 15.772], [-3.094, 7.161, 15.772], [-3.16, 11.325, 15.797], [-3.158, 3.902, 15.799], [-1.481, 9.304, 15.765], [-1.484, 1.877, 15.765], [-0.975, 11.426, 17.451], [-1.006, 3.983, 17.486], [-5.178, 7.542, 17.5], [2.09, 7.554, 17.486], [6.417, 7.189, 17.344], [-0.868, 7.163, 17.347], [1.905, 3.332, 17.332], [1.963, 10.8, 17.376], [2.423, 5.484, 19.198], [-4.856, 5.489, 19.277], [-3.119, 11.04, 18.989], [-3.124, 3.601, 19.172], [-3.04, 7.499, 19.154], [4.234, 7.51, 19.129], [2.414, 7.298, 19.64], [-4.862, 7.314, 19.664], [-1.313, 11.193, 19.588], [-1.288, 3.76, 19.658], [-1.117, 9.276, 19.176], [-1.124, 1.851, 19.223], [-1.39, 13.058, 19.622], [-1.387, 5.619, 19.652], [-1.181, 7.442, 19.008], [6.094, 7.448, 19.006], [2.298, 3.567, 18.981], [2.29, 11.0, 19.044], [0.608, 3.794, 19.786], [0.584, 11.217, 19.813], [0.514, 7.317, 19.81], [-6.76, 7.329, 19.807], [-4.941, 9.273, 19.653], [2.312, 9.253, 19.669], [2.738, 7.093, 21.353], [-4.546, 7.191, 21.392], [-1.733, 10.932, 21.259], [-1.547, 3.52, 21.378], [1.585, 15.677, 23.328], [0.149, 13.177, 23.359], [5.994, 18.121, 23.428], [4.535, 15.653, 23.343], [0.173, 18.128, 23.31], [-1.288, 15.633, 23.364], [-2.746, 13.178, 23.348], [3.046, 18.135, 23.36], [-1.288, 20.631, 23.331], [-2.79, 18.128, 23.349], [-4.203, 15.682, 23.363], [1.599, 20.6, 23.307], [3.058, 13.156, 23.329], [-5.673, 18.131, 23.338], [0.146, 23.086, 23.34], [3.068, 16.448, 25.702], [1.614, 13.979, 25.711], [0.157, 11.498, 25.727], [5.976, 16.456, 25.721], [1.603, 18.942, 25.696], [0.165, 16.461, 25.701], [-1.305, 13.977, 25.722], [4.516, 18.935, 25.722], [0.161, 21.405, 25.704], [-1.296, 18.927, 25.704], [-2.762, 16.462, 25.703], [3.064, 21.408, 25.708], [-2.755, 21.404, 25.698], [-4.201, 18.943, 25.688], [-5.663, 16.452, 25.706], [4.522, 17.255, 28.084], [3.066, 14.778, 28.084], [1.611, 12.3, 28.084], [0.156, 9.823, 28.084], [3.066, 19.733, 28.084], [1.611, 17.255, 28.084], [0.156, 14.778, 28.084], [-1.3, 12.3, 28.084], [1.611, 22.21, 28.084], [0.156, 19.733, 28.084], [-1.3, 17.255, 28.084], [-2.755, 14.778, 28.084], [-1.3, 22.21, 28.084], [-2.755, 19.733, 28.084], [-4.211, 17.255, 28.084], [1.611, 15.604, 30.437], [0.156, 13.126, 30.437], [5.977, 18.081, 30.437], [4.522, 15.604, 30.437], [0.156, 18.081, 30.437], [-1.3, 15.604, 30.437], [-2.755, 13.126, 30.437], [3.066, 18.081, 30.437], [-1.3, 20.559, 30.437], [-2.755, 18.081, 30.437], [-4.21, 15.604, 30.437], [1.611, 20.559, 30.437], [3.066, 13.126, 30.437], [-5.666, 18.081, 30.437], [0.156, 23.036, 30.437]]}, "structure_relaxed_by_DFT": {"cell_angstrom": [[7.277, 7.432, 0.0], [-7.277, 7.432, 0.0], [0.0, 0.0, 35.937]], "elements": ["O", "O", "O", "O", "O", "O", "O", "O", "O", "O", "W", "W", "W", "W", "O", "O", "O", "O", "W", "W", "W", "W", "O", "O", "O", "O", "O", "O", "O", "O", "O", "O", "O", "O", "O", "O", "O", "O", "O", "O", "O", "O", "W", "W", "W", "W", "O", "O", "O", "O", "W", "W", "W", "W", "O", "O", "O", "O", "O", "O", "O", "O", "O", "O", "O", "O", "O", "O", "O", "O", "O", "O", "O", "O", "W", "W", "W", "W", "O", "O", "O", "O", "W", "W", "W", "W", "O", "O", "O", "O", "O", "O", "O", "O", "O", "O", "O", "O", "O", "O", "O", "O", "O", "O", "O", "O", "W", "W", "W", "W", "O", "O", "O", "O", "W", "W", "W", "W", "O", "O", "O", "O", "O", "O", "O", "O", "O", "O", "Ag", "Ag", "Ag", "Ag", "Ag", "Ag", "Ag", "Ag", "Ag", "Ag", "Ag", "Ag", "Ag", "Ag", "Ag", "Ag", "Ag", "Ag", "Ag", "Ag", "Ag", "Ag", "Ag", "Ag", "Ag", "Ag", "Ag", "Ag", "Ag", "Ag", "Ag", "Ag", "Ag", "Ag", "Ag", "Ag", "Ag", "Ag", "Ag", "Ag", "Ag", "Ag", "Ag", "Ag", "Ag", "Ag", "Ag", "Ag", "Ag", "Ag", "Ag", "Ag", "Ag", "Ag", "Ag", "Ag", "Ag", "Ag", "Ag", "Ag"], "positions_angstrom": [[2.496, 3.862, 5.516], [2.496, 11.294, 5.516], [-1.732, 7.724, 5.5], [5.544, 7.724, 5.5], [-1.263, 13.036, 7.262], [-1.263, 5.604, 7.262], [-6.833, 7.631, 7.166], [0.443, 7.631, 7.166], [0.349, 3.53, 7.195], [0.349, 10.962, 7.195], [-1.361, 11.325, 7.898], [-1.361, 3.893, 7.898], [2.147, 7.356, 7.901], [-5.13, 7.356, 7.901], [-4.841, 9.203, 7.266], [2.436, 9.203, 7.266], [1.993, 5.554, 7.687], [-5.284, 5.554, 7.687], [2.249, 3.606, 7.164], [2.249, 11.038, 7.164], [-1.467, 7.596, 7.158], [5.81, 7.596, 7.158], [4.001, 7.247, 7.718], [-3.275, 7.247, 7.718], [-3.218, 11.347, 7.767], [-3.218, 3.915, 7.767], [-1.582, 9.389, 7.661], [-1.582, 1.956, 7.661], [-1.061, 11.522, 9.584], [-1.061, 4.09, 9.584], [-5.382, 7.621, 9.588], [1.895, 7.621, 9.588], [6.154, 7.292, 9.467], [-1.122, 7.292, 9.467], [1.942, 3.378, 9.484], [1.942, 10.81, 9.484], [2.492, 5.518, 11.187], [-4.784, 5.518, 11.187], [-3.168, 10.898, 11.165], [-3.168, 3.466, 11.165], [-3.206, 7.716, 11.188], [4.07, 7.716, 11.188], [2.287, 7.246, 11.736], [-4.99, 7.246, 11.736], [-1.389, 11.308, 11.767], [-1.389, 3.876, 11.767], [-1.064, 9.367, 11.24], [-1.064, 1.935, 11.24], [-1.672, 13.096, 11.728], [-1.672, 5.664, 11.728], [-1.348, 7.587, 11.164], [5.929, 7.587, 11.164], [2.243, 3.537, 11.184], [2.243, 10.969, 11.184], [0.48, 4.001, 11.773], [0.48, 11.433, 11.773], [0.415, 7.172, 11.783], [-6.862, 7.172, 11.783], [-5.231, 9.245, 11.741], [2.046, 9.245, 11.741], [2.609, 7.055, 13.41], [-4.668, 7.055, 13.41], [-1.644, 10.941, 13.427], [-1.644, 3.508, 13.427], [2.61, 3.924, 13.506], [2.61, 11.356, 13.506], [-1.642, 7.81, 13.523], [5.634, 7.81, 13.523], [-1.107, 13.031, 15.192], [-1.103, 5.598, 15.202], [-6.719, 7.675, 15.14], [0.56, 7.674, 15.135], [0.469, 3.45, 15.13], [0.477, 10.875, 15.136], [-1.296, 11.281, 15.722], [-1.297, 3.85, 15.745], [2.32, 7.3, 15.761], [-4.957, 7.299, 15.768], [-4.661, 9.206, 15.231], [2.62, 9.212, 15.241], [2.05, 5.509, 15.684], [-5.233, 5.51, 15.684], [2.332, 3.576, 15.16], [2.339, 11.014, 15.162], [-1.311, 7.575, 15.184], [5.965, 7.581, 15.184], [4.174, 7.164, 15.763], [-3.106, 7.163, 15.762], [-3.152, 11.372, 15.787], [-3.151, 3.952, 15.782], [-1.505, 9.321, 15.753], [-1.509, 1.895, 15.749], [-0.952, 11.438, 17.44], [-0.991, 3.995, 17.469], [-5.197, 7.572, 17.49], [2.075, 7.581, 17.48], [6.411, 7.207, 17.326], [-0.871, 7.168, 17.322], [1.915, 3.369, 17.31], [1.984, 10.837, 17.36], [2.505, 5.497, 19.191], [-4.785, 5.503, 19.275], [-3.106, 10.971, 18.964], [-3.114, 3.537, 19.184], [-3.034, 7.56, 19.141], [4.244, 7.578, 19.137], [2.426, 7.339, 19.658], [-4.848, 7.359, 19.682], [-1.31, 11.163, 19.594], [-1.279, 3.735, 19.678], [-1.058, 9.267, 19.197], [-1.06, 1.849, 19.256], [-1.439, 13.052, 19.585], [-1.441, 5.614, 19.63], [-1.175, 7.415, 18.995], [6.103, 7.426, 19.002], [2.309, 3.608, 18.966], [2.298, 11.042, 19.038], [0.612, 3.861, 19.763], [0.585, 11.272, 19.8], [0.525, 7.249, 19.792], [-6.747, 7.269, 19.805], [-4.992, 9.294, 19.663], [2.257, 9.27, 19.678], [2.742, 7.119, 21.36], [-4.521, 7.227, 21.397], [-1.731, 10.95, 21.259], [-1.518, 3.539, 21.397], [1.571, 15.698, 23.278], [0.142, 13.2, 23.29], [5.999, 18.126, 23.4], [4.533, 15.664, 23.296], [0.183, 18.15, 23.257], [-1.298, 15.653, 23.304], [-2.746, 13.194, 23.301], [3.052, 18.152, 23.302], [-1.294, 20.65, 23.281], [-2.81, 18.148, 23.315], [-4.208, 15.714, 23.332], [1.597, 20.606, 23.254], [3.052, 13.157, 23.283], [-5.686, 18.153, 23.275], [0.145, 23.091, 23.282], [3.067, 16.458, 25.624], [1.609, 13.997, 25.63], [0.158, 11.518, 25.65], [5.97, 16.462, 25.649], [1.599, 18.953, 25.617], [0.156, 16.476, 25.621], [-1.307, 13.986, 25.638], [4.506, 18.95, 25.648], [0.162, 21.416, 25.621], [-1.298, 18.942, 25.628], [-2.759, 16.47, 25.634], [3.057, 21.42, 25.631], [-2.762, 21.411, 25.623], [-4.213, 18.955, 25.623], [-5.675, 16.464, 25.63], [4.518, 17.25, 27.981], [3.063, 14.773, 27.981], [1.608, 12.295, 27.981], [0.152, 9.818, 27.981], [3.063, 19.728, 27.981], [1.608, 17.25, 27.981], [0.152, 14.773, 27.981], [-1.303, 12.295, 27.981], [1.608, 22.205, 27.981], [0.152, 19.728, 27.981], [-1.303, 17.25, 27.981], [-2.758, 14.773, 27.981], [-1.303, 22.205, 27.981], [-2.758, 19.728, 27.981], [-4.214, 17.25, 27.981], [1.608, 15.599, 30.334], [0.152, 13.121, 30.334], [5.974, 18.076, 30.334], [4.518, 15.599, 30.334], [0.152, 18.076, 30.334], [-1.303, 15.599, 30.334], [-2.758, 13.121, 30.334], [3.063, 18.076, 30.334], [-1.303, 20.554, 30.334], [-2.758, 18.076, 30.334], [-4.214, 15.599, 30.334], [1.608, 20.554, 30.334], [3.063, 13.121, 30.334], [-5.669, 18.076, 30.334], [0.152, 23.031, 30.334]]}, "run_times": ["search of a film's placings with PET-MAD (188 atoms): 204 s on 16 vCPUs (Intel Xeon).", "r²SCAN+rVV10 relaxation of a slab, 5 runs (60 to 188 atoms): 135 to 1,229 s each on 16 vCPUs (AMD EPYC, Intel Xeon).", "r²SCAN+rVV10 levels of a slab (188 atoms): 369 s on 16 vCPUs (Intel Xeon)."]}